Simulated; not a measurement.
{"formula": "YAgMo2O8", "space_group": "P-1", "property": "band gap", "method": {"name": "HSE06, without phonons or spin–orbit coupling, but for the values that name the coupling", "program": "dft", "known_error": "In our tests on 25 oxides of early transition metals to which it gave 2 to 4 eV, HSE06 missed the measured gap, mostly an edge of absorption, by 0.4 eV on average, and was usually too wide."}, "notes": ["HSE06's band edges were sought on its k-mesh, at points where the ground state's bands lie at or near their edges, and where its own levels pointed to a narrower gap. So a place that symmetry doesn't fix is usually taken from those bands, and is only rough.", "Coordinates of k are in the reciprocal axes of the conventional cell."], "structure": {"cell": {"a": 5.415, "b": 5.722, "c": 6.156, "alpha": 114.01, "beta": 109.6, "gamma": 96.21}, "sites": [["Ag", "1a", 0, 0, 0], ["Y", "1e", 0.5, 0.5, 0], ["Mo", "2i", 0.2521, 0.7243, 0.5357], ["O", "2i", 0.1186, 0.5081, 0.7017], ["O", "2i", 0.2246, 0.037, 0.7264], ["O", "2i", 0.3056, 0.7393, 0.2739], ["O", "2i", 0.4245, 0.2885, 0.2605]], "relaxed_in": "r²SCAN", "starting_structure": "a calculated one from the Alexandria database"}, "values": {"band_gap_eV": 3.09, "gap_type": "indirect", "valence_top_at": "zone-boundary point k = (0.5, 0, 0)", "conduction_bottom_at": "zone-boundary point k = (0, 0.5, 0)", "least_direct_gap_eV": 3.36, "least_direct_gap_at": "near k = (0.18, −0.57, 0.05)", "band_gap_with_spin_orbit_eV": 3.06}, "ground_state": {"method": "r²SCAN", "program": "dft", "energy_above_hull_meV_per_atom": 37, "band_gap_eV": 2.05, "magnetic_order": "none"}, "notes_on_the_results": {"notes": ["The gap with spin–orbit coupling is HSE06's, less the 0.03 eV that the coupling takes from the gap in r²SCAN on this structure.", "The remaining notes are on the crystal's structure and ground state.", "The crystal lies 37 meV per atom above another structure of this formula, one built by analogy with a form of YAgW₂O₈, in space group C2/m."]}, "run_times": {"this_property": ["HSE06 single point with band energies (12 atoms, 64 k-points, bands at 2 k-points): 25 s on 16 vCPUs (AMD EPYC).", "r²SCAN+SOC single point with band energies (12 atoms, 64 k-points, with a search for the band edges over many further k-points): 14 s on 16 vCPUs (AMD EPYC).", "Together these used 10 vCPU-minutes.", "Of these, the runs added for a study of the band edges with spin–orbit coupling (methods run: r²SCAN+SOC) used 3.7 vCPU-minutes.", "A calculation may also rest on runs that weren't added for it."]}}